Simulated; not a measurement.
{"formula": "V2WRh9", "space_group": "P4/mmm", "property": "optical response and colour of a metal", "method": {"name": "r²SCAN", "program": "dft", "known_error": "In our tests on 21 metals, its reflectance near 633 nm missed the measured one by 4 percentage points in the median, but by 19 to 28 in copper, TiN and AuAl₂, and in an earlier test by 38 in VN."}, "notes": ["The spectrum is that of independent particles, without local fields or spin–orbit coupling. The free electrons' damping isn't calculated, but taken as 0.1 eV. The transitions between bands are smeared by 0.1 eV, and their lifetimes, which would smooth peaks and dips, are left out.", "A reflectance is a flat surface's at normal incidence, and the colour is that of its mirror reflection in daylight. They and ε are means over polarisations. The film is free-standing and has that mean ε, and the sunlight is AM1.5G. The sphere is far smaller than the wavelength, and a value for a range is a mean over photon energy.", "The lowest plasmon is taken as the first energy at which ε₁ rises through zero with an ε₂ under 2, or under 5 if that zero is sharp. The strongest peak of energy loss can lie far higher. Over 8 eV ε₁ often grazes zero, so the plasmon can be many eV wide, and another zero could have counted. Its energy hasn't been tested against measurement."], "values": {"unscreened_plasma_energy_of_free_electrons_eV": 5.4, "least_unscreened_plasma_energy_over_polarisations_eV": 5.2, "polarisation_of_plasmon_and_onset": "none, as they are those of the mean ε", "lowest_plasmon_eV": 9.54, "interband_onset_eV": null, "reflectance_percent": {"450 nm": 74, "550 nm": 75, "633 nm": 70, "650 nm": 70}, "permittivity_at_633_nm": {"ε1": -0.5, "ε2": 62}, "interband_ε2": {"0.5 eV": 25, "0.75 eV": 49, "1 eV": 78, "1.25 eV": 78, "1.5 eV": 65, "2 eV": 64, "3 eV": 24, "5 eV": 6.5}, "plasmonic_quality_−ε1/ε2_at_633_nm": 0.01, "colour_CIELAB": {"L*": 89, "a*": -3, "b*": 0, "C*": 3}, "sunlight_absorbed_by_an_opaque_piece_percent": 29, "daylight_through_a_10_nm_film_percent": 5, "width_of_hyperbolic_range_eV": 0.0, "absorption_of_a_small_sphere_in_water_um2_per_um3": {"400 to 700 nm": 5.8, "700 to 1350 nm": 2.0}, "mean_interband_ε2_from_800_to_2500_nm": 63}, "structure": {"cell": {"a": 3.797, "c": 11.375}, "sites": [["V", "2g", 0, 0, 0.3373], ["W", "1a", 0, 0, 0], ["Rh", "1c", 0.5, 0.5, 0], ["Rh", "2e", 0, 0.5, 0.5], ["Rh", "2h", 0.5, 0.5, 0.3339], ["Rh", "4i", 0, 0.5, 0.1682]], "relaxed_in": "r²SCAN", "starting_structure": "a calculated one from the Alexandria database"}, "ground_state": {"method": "r²SCAN", "program": "dft", "energy_above_hull_meV_per_atom": 20, "magnetic_order": "none"}, "notes_on_the_results": {"notes": ["The free electrons' plasma energy is 5.40 eV (5.5 across c and 5.2 along c). The mean ε₁ first rises through zero at 0.59 eV, but with an ε₂ of 44 that is too damped to count as a plasmon. The lowest zero that is sharp, or has little loss, is the plasmon at 9.54 eV.", "Up to 8 eV, the mean ε₂ of the transitions between bands has a local peak of 79 at 1.2 eV. It is already over 1 at 0.3 eV, the lowest energy that is looked at, so no onset is given. A clear window, in which it stays under 1 just above the plasmon, is looked for only where the plasmon lies under 5 eV.", "At 633 nm, by axis, ε is −1.1 + 62i across c and 0.62 + 63i along c.", "The absorption of a small sphere of it in water has no strong, clear peak between 0.5 and 5 eV, but rises to 50 μm² per μm³ by 5 eV. The sphere's plasmon needs ε₁ near −3.5 and a small ε₂."]}, "run_times": {"this_property": ["r²SCAN single point with independent-particle optics (12 atoms, 384 k-points, 192-point k-mesh for the optics, 212 bands, k·p interpolation between the k-points): 3.9 min on 4 vCPUs (Intel Xeon)."]}}